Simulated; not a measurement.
{"formula": "HfIr2Zn", "space_group": "Fm-3m", "property": "Mössbauer parameters", "of": {"nucleus": "193Ir"}, "method": {"name": "r²SCAN", "program": "dft", "known_error": "In our tests its isomer shifts missed 7 measured ones by 0.12 mm/s on average, of a range of 2.5, but none was in an alloy."}, "notes": ["The parameters are for atoms at rest. They are calculated with harder PAW data than usual. Velocities are for the γ ray of 73 keV.", "The isomer shift is against Ir metal, from the density at the nucleus by a straight line that is fitted to the measured shifts of 7 sites. So few sites make the known error itself unsure, and five of them are complex ions, which we calculated in salts of our own choice.", "The values leave out spin–orbit coupling."], "structure": {"cell": {"a": 6.269}, "sites": [["Hf", "4a", 0, 0, 0], ["Ir", "8c", 0.25, 0.25, 0.25], ["Zn", "4b", 0.5, 0.5, 0.5]], "relaxed_in": "r²SCAN", "starting_structure": "a calculated one from the Materials Project"}, "values": {"sites": {"Ir": {"isomer_shift_mm_per_s": -0.15, "quadrupole_splitting_mm_per_s": 0}}}, "ground_state": {"method": "r²SCAN", "program": "dft", "energy_above_hull_meV_per_atom": 0, "magnetic_order": "none"}, "notes_on_the_results": {"notes": ["By Löwdin's projections, Ir's d orbitals hold 8.16 electrons. These counts move charge from anions to cations, so they compare only between sites with like neighbours, and to about 0.03 electron."]}, "run_times": {"this_property": ["r²SCAN single point with electric field gradients, 2 runs (4 atoms, 800 eV cutoff): 43 s (19×19×19 k-mesh) and 85 s (25×25×25 k-mesh) on 4 vCPUs (AMD EPYC).", "r²SCAN single point (4 atoms, 15×15×15 k-mesh): 11 s on 4 vCPUs (AMD EPYC).", "Together these used 9.3 vCPU-minutes."]}}